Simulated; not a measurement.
{"formula": "Ba2MgSi2O7", "space_group": "C2/c", "property": "point defect", "of": {"defect": "N on O's site", "site": ["O", "4e", 0, 0.3343, 0.25]}, "method": {"name": "DD-RSH-CAM supercell at one k-point, with the atoms held where r²SCAN left them after a search in PBEsol, and corrected for its size", "program": "VASP 6.6.1, with our DFT code for the band gap and the permittivities, and pydefect 0.10.1 for the correction", "known_error": "Four deep acceptors' levels were 0.4 to 1.2 eV deeper than measured."}, "notes": ["Each charge's spin was chosen at a k-point that splits degenerate levels, and in PBEsol unless another came close there, so a higher one may be the true one. Only the nearest neighbours are listed, so longer bonds may be left out.", "In our tests on nine oxides of Zn, Cd or main-group metals, DD-RSH-CAM's gap was always wider than the measured one, by 0.7 eV on average. So this gap may be too wide, and levels may lie nearer one edge or both than is given.", "The remaining notes are on the crystal's structure and ground state.", "The gap in r²SCAN is typically 20 to 30% too narrow, by our tests."], "caution": "Some of these results are doubtful; see the notes after them.", "values": {"host_band_gap_eV": 8.46, "stable_charges": [1, 0, -1], "transition_levels": [{"charges": "+1/0", "above_valence_band_eV": 2.31, "below_conduction_band_eV": 6.15}, {"charges": "0/-1", "above_valence_band_eV": 3.97, "below_conduction_band_eV": 4.48}]}, "structure": {"cell": {"a": 8.429, "b": 10.739, "c": 8.463, "beta": 110.77}, "sites": [["Ba", "8f", 0.2264, 0.0437, 0.4742], ["Mg", "4e", 0, 0.7417, 0.25], ["Si", "8f", 0.1145, 0.2835, 0.1367], ["O", "4e", 0, 0.3343, 0.25], ["O", "8f", 0.0291, 0.3523, 0.9551], ["O", "8f", 0.1105, 0.1337, 0.132], ["O", "8f", 0.1983, 0.1567, 0.7673]], "relaxed_in": "r²SCAN", "starting_structure": "a calculated one from the Materials Project"}, "ground_state": {"method": "r²SCAN", "program": "our DFT code", "energy_above_hull_meV_per_atom": 0, "magnetic_order": "none"}, "notes_on_the_results": {"notes": ["Charges from +1 to −1 were calculated, in a supercell of 72 atoms whose images lie 9.6 Å apart. There, at one mean-value k-point, away from Γ, VASP relaxed twelve defect structures with PBEsol, and then, with r²SCAN, the best at each charge that the defect held. A relaxation stops, often at its first step in the second functional, once it is predicted to gain under 4 meV more in the first or 8 meV in the second, and that gain is counted. One that runs out of steps may have up to 50 meV left. The size correction (after Kumagai and Oba) uses a static permittivity of 7.3 to 9.7 by axis. Of three sites it is on the one that is lowest at a charge of −1, by 0.87 and 0.96 eV in PBEsol. Its other charges were started only there, and on another site its levels may differ. Of the four sites that O has, only three were calculated.", "VASP then ran DD-RSH-CAM on three of the defect's structures and on the perfect cell, with the atoms held. Those are the states that were stable in r²SCAN or might become so, and the hybrid hasn't tested any other charge. The valence-band top is the perfect cell's highest level, moved by r²SCAN's step from its k-point to the true top, and the gap of 8.5 eV is DD-RSH-CAM's by our DFT code. DD-RSH-CAM's share of exact exchange falls from 100% at short range to 35% at long range, which is the inverse of the crystal's electronic permittivity, and is half way between at 0.3 Å.", "As the Fermi level rises through the gap, the defect's charge goes from +1 to 0, then −1. (+1/0) lies 2.31 eV above the valence-band top and 6.15 eV below the conduction-band bottom. (0/−1) lies 3.97 eV above the valence-band top and 4.48 eV below the conduction-band bottom.", "Counting from the valence-band top, the study from r²SCAN's energies, in HSE06's gap of 6.3 eV, has (+1/0) at 0.97 eV; (0/−1) at 2.38 eV. That puts (+1/0) 5.28 eV and (0/−1) 3.87 eV below HSE06's conduction-band bottom.", "At a charge of −1, it has 2 Si at 1.67 Å, where O had 2 Si at 1.67 Å. At a charge of 0, with one unpaired electron and 74% of the atoms' spin on one N, it has 2 Si at 1.71 Å, where O had 2 Si at 1.67 Å. At a charge of +1, with two unpaired electrons and 70% of the atoms' spin on one N, it has 2 Si at 1.76 Å, where O had 2 Si at 1.67 Å.", "At a charge of +1, DD-RSH-CAM leaves a force of 1.9 eV/Å, net of any in the perfect cell, on an atom, so that state might gain up to some tenths of an eV by relaxing.", "Another form of this crystal is 1 meV per atom lower, so this one may be unstable to a distortion that this supercell can't hold."]}, "run_times": {"this_property": ["Our DFT code, r²SCAN DFPT permittivity and Born charges with their ground state (24 atoms, 30 k-points, further k-points of its own for the field's response): 19 s on 16 vCPUs (AMD EPYC).", "Our DFT code, RPA@r²SCAN dielectric matrix at one q-point with its ground state (24 atoms, 2 k-points, 1,494 empty bands, 150 eV screening cutoff): 41 s on 16 vCPUs (AMD EPYC).", "Our DFT code, DD-RSH-CAM single point (24 atoms, 18 k-points): 57 s on 16 vCPUs (AMD EPYC).", "Our DFT code, DD-RSH-CAM's screened stand-in single point with band energies (24 atoms, 18 k-points, bands at 1 k-point): 85 s on 16 vCPUs (Intel Xeon).", "Our DFT code, r²SCAN single point (24 atoms, 30 k-points): 12 s on 4 vCPUs (AMD EPYC).", "Our DFT code, HSE06 single point with band energies (24 atoms, 18 k-points, bands at 1 k-point): 72 s on 16 vCPUs (AMD EPYC).", "Our DFT code, r²SCAN single point with band energies (24 atoms, 63 k-points, bands at 4 k-points): 9 s on 16 vCPUs (AMD EPYC).", "Our DFT code, r²SCAN DFPT Γ-point phonons, permittivity and Born charges with their ground state (24 atoms, 30 k-points, further k-points of its own for the field's response): 49 s on 16 vCPUs (AMD EPYC).", "pydefect, finite-size charge corrections, 13 runs: 2 to 3 s each on 4 vCPUs (AMD EPYC), summing to 27 s.", "Its runs, timed or not, include those on the perfect crystal, and the semilocal search for the defect's structures."]}}